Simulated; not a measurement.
{"material": "ErAs on Ge(001)", "family": "metallic compounds on silicon and germanium", "design": {"semiconductor": "Ge", "face": "(001)", "contact": "ErAs"}, "name": "ErAs on Ge(001)", "semiconductor": "Ge", "semiconductor_face": "(001)", "contact": "ErAs", "contact_structure": "rock salt", "contact_space_group": "Fm-3m", "spin": "none, so any magnetic order is left out", "terminating_element": null, "segregated_element": null, "method": "Periodic cells of alternating semiconductor and contact, each with two interfaces and its own orientation of the contact, which takes the strain. The learned potential PET-MAD chose each cell's endings and arrangement. Our DFT code then relaxed all but the semiconductor's middle in r²SCAN (PAW, 480 eV). A barrier joins r²SCAN's Fermi level to the bulk's HSE06 band edges through the electrostatic potential in that middle, with spin–orbit coupling in the valence edge. It and the interface energy are means of the cell's two interfaces. The interface energy is against the bulk semiconductor and the strained contact, whose strain energy is the learned potential's, at the chemical potentials given, which are in the middle of any range that is left free, and against the pure element for any added atoms. That with no reservoir has each cell at the potentials that favour it least, of those that the two crystals allow. A relaxation has settled once its forces are under 0.12 eV/Å and the next step promises under 0.03 eV, or once they are under 0.35 eV/Å and two steps have gained under 0.03 eV.", "check_against_measurements": {"summary": "This method failed its comparison with measurements on such contacts. Against published barriers of 12 compound contacts on Si and Ge, half of them sputtered nitrides and most with one reading, it was 0.30 eV off (root mean square). The difference between two contacts was 0.36 eV off, which is worse than the 0.26 eV of predicting none, and had the right sign in only 7 of 18 pairs that differ by 0.2 eV or more. Three of the nitrides, including the worst miss, had an amorphous layer at the interface, which the calculation lacks, but it fails without them too. SiGe and interface energies are unchecked. So these values are this method's, and aren't known to be a real contact's.", "properties": {}}, "known_limit": "In the comparison with measurements, six of the seven contacts on Ge whose electron barriers were calculated under 0.35 eV measure 0.49 to 0.60 eV. So a low calculated electron barrier on Ge, or a high one for holes, is probably not a real contact's. Where our DFT code holds a lanthanide's 4f shell in the core, it uses pslibrary's PAW files with an added f projector. That projector was set by agreement with VASP, so a repeat in VASP isn't wholly independent.", "notes": ["with one cell, the barrier is that of the arrangement found, and another search could give a different one", "arsenic's chemical potential is against its layers as r²SCAN relaxed them, which lie much further apart than in grey arsenic", "the 4f electrons of Er are held in the core, as for a trivalent atom", "every interface is clean and at 0 K; the search lets the outer 3 to 4 Å of each crystal mix, which for a reactive metal can take up most or all of the contact, as that may be only 11 Å thick", "the search is short and can miss the lowest arrangement, and the barriers have no image lowering or band bending", "the k-mesh is shifted to leave out the zone's centre, so states at a band's very edge aren't sampled; a negative barrier means that the Fermi level lies in the band, and its size is rough", "VASP supplied the band edges' small steps from the k-mesh to the true extrema, and the spin–orbit shift", "the learned potential was given Y in place of Er"], "caution": "Some of these results are doubtful; see the notes after them.", "electron_barrier_eV": -0.06, "hole_barrier_eV": 0.71, "hse06_band_gap_eV": 0.65, "interface_energy_J_per_m2": 0.58, "interface_energy_with_no_reservoir_J_per_m2": 2.37, "values_are": "means over the cells", "cells_without_a_result": 0, "barrier_standard_error_eV": 0.14, "barrier_standard_error_is": "from the 0.14 eV by which such a contact's cells usually scatter", "chemical_potentials_against_the_elements_eV": {"Ge": 0.0, "Er": -1.8, "As": -1.8}, "cells": [{"contact_face": "(100)", "contact_strains_percent": [-1.2, -1.2], "area_angstrom2": 64.4, "formula": "As12Er20Ge68", "electron_barrier_eV": -0.06, "hole_barrier_eV": 0.71, "interface_energy_J_per_m2": 0.58, "k_mesh": [4, 4, 1], "largest_force_eV_per_angstrom": 0.043, "relaxation_settled": true, "thickest_mixed_layer_angstrom": 0.0, "contact_atoms": 32, "contact_atoms_over_3.6_angstrom_from_the_semiconductors": 16, "structure_from_the_learned_potential": {"lattice_angstrom": [[8.027, 0.0, 0.0], [0.0, 8.027, 0.0], [-0.018, 3.994, 35.717]], "species": ["As", "As", "As", "As", "Er", "Er", "Er", "Er", "Er", "Er", "Er", "Er", "Ge", "Ge", "Ge", "Ge", "Ge", "Ge", "Ge", "Ge", "Ge", "Ge", "Ge", "Ge", "Ge", "Ge", "Ge", "Ge", "Ge", "Ge", "Ge", "Ge", "Ge", "Ge", "Ge", "Ge", "Ge", "Ge", "Ge", "Ge", "Ge", "Ge", "Ge", "Ge", "Ge", "Ge", "Ge", "Ge", "Ge", "Ge", "Ge", "Ge", "Ge", "Ge", "Ge", "Ge", "Ge", "Ge", "Ge", "Ge", "Ge", "Ge", "Ge", "Ge", "Ge", "Ge", "Ge", "Ge", "Ge", "Ge", "Ge", "Ge", "Ge", "Ge", "Ge", "Ge", "Ge", "Ge", "Ge", "Ge", "Er", "Er", "Er", "Er", "Er", "Er", "Er", "Er", "As", "As", "As", "As", "Er", "Er", "Er", "Er", "As", "As", "As", "As"], "cartesian_positions_angstrom": [[6.028, 4.021, -14.953], [2.015, 4.021, -14.953], [2.015, 8.034, -14.953], [6.028, 8.034, -14.953], [8.036, 2.013, -14.942], [4.022, 6.026, -14.942], [4.022, 2.013, -14.942], [8.036, 6.026, -14.942], [6.028, 4.016, -12.141], [2.015, 4.015, -12.141], [6.028, 8.029, -12.141], [2.015, 8.029, -12.141], [4.021, 2.009, -11.687], [8.034, 6.022, -11.687], [8.034, 2.009, -11.687], [4.021, 6.022, -11.687], [2.017, 6.023, -9.983], [6.03, 2.01, -9.983], [6.03, 6.023, -9.983], [2.017, 2.01, -9.983], [6.027, 8.03, -8.552], [6.027, 4.017, -8.552], [2.014, 8.03, -8.552], [2.013, 4.017, -8.552], [8.032, 4.017, -7.118], [4.019, 8.031, -7.118], [4.019, 4.017, -7.119], [8.032, 8.03, -7.118], [4.014, 6.023, -5.686], [4.014, 2.01, -5.686], [0.001, 6.023, -5.686], [0.001, 2.01, -5.686], [6.02, 2.007, -4.257], [6.02, 6.02, -4.257], [2.007, 2.007, -4.257], [2.007, 6.02, -4.257], [6.02, 4.013, -2.838], [6.02, 8.027, -2.838], [2.007, 4.013, -2.838], [2.007, 8.027, -2.838], [0.0, 0.0, -1.419], [0.0, 4.013, -1.419], [4.013, 0.0, -1.419], [4.013, 4.013, -1.419], [0.0, 2.007, 0.0], [0.0, 6.02, 0.0], [4.013, 2.007, 0.0], [4.013, 6.02, 0.0], [2.007, 6.02, 1.419], [2.007, 2.007, 1.419], [6.02, 6.02, 1.419], [6.02, 2.007, 1.419], [2.007, 8.027, 2.838], [2.007, 4.013, 2.838], [6.02, 8.027, 2.838], [6.02, 4.013, 2.838], [4.013, 4.013, 4.257], [4.013, 0.0, 4.257], [8.027, 4.013, 4.257], [8.027, 0.0, 4.257], [4.008, 6.02, 5.686], [4.008, 2.006, 5.687], [8.022, 6.02, 5.686], [8.022, 2.006, 5.687], [6.014, 6.015, 7.115], [2.001, 6.015, 7.115], [2.001, 2.002, 7.118], [6.014, 2.002, 7.118], [6.01, 4.009, 8.549], [1.997, 4.009, 8.549], [1.997, 8.02, 8.549], [6.01, 8.02, 8.549], [4.003, 4.0, 9.979], [8.016, 8.014, 9.979], [4.003, 8.013, 9.979], [8.016, 3.999, 9.979], [3.993, 1.996, 11.681], [3.993, 6.01, 11.681], [8.007, 6.01, 11.682], [8.007, 1.996, 11.682], [6.002, 8.018, 12.137], [1.989, 8.018, 12.137], [1.989, 4.004, 12.137], [6.002, 4.004, 12.138], [8.012, 6.012, 14.93], [3.999, 1.999, 14.93], [3.999, 6.012, 14.93], [8.012, 1.999, 14.93], [1.991, 8.02, 14.949], [6.005, 8.02, 14.949], [1.991, 4.006, 14.949], [6.005, 4.006, 14.949], [1.995, 4.002, 17.854], [1.995, 8.015, 17.854], [6.009, 4.002, 17.854], [6.009, 8.015, 17.854], [8.014, 6.01, 17.855], [8.014, 1.996, 17.855], [4.001, 6.01, 17.855], [4.001, 1.996, 17.855]]}, "structure_relaxed_in_r2scan": {"lattice_angstrom": [[8.027, 0.0, 0.0], [0.0, 8.027, 0.0], [-0.02, 3.998, 35.609]], "species": ["As", "As", "As", "As", "Er", "Er", "Er", "Er", "Er", "Er", "Er", "Er", "Ge", "Ge", "Ge", "Ge", "Ge", "Ge", "Ge", "Ge", "Ge", "Ge", "Ge", "Ge", "Ge", "Ge", "Ge", "Ge", "Ge", "Ge", "Ge", "Ge", "Ge", "Ge", "Ge", "Ge", "Ge", "Ge", "Ge", "Ge", "Ge", "Ge", "Ge", "Ge", "Ge", "Ge", "Ge", "Ge", "Ge", "Ge", "Ge", "Ge", "Ge", "Ge", "Ge", "Ge", "Ge", "Ge", "Ge", "Ge", "Ge", "Ge", "Ge", "Ge", "Ge", "Ge", "Ge", "Ge", "Ge", "Ge", "Ge", "Ge", "Ge", "Ge", "Ge", "Ge", "Ge", "Ge", "Ge", "Ge", "Er", "Er", "Er", "Er", "Er", "Er", "Er", "Er", "As", "As", "As", "As", "Er", "Er", "Er", "Er", "As", "As", "As", "As"], "cartesian_positions_angstrom": [[6.027, 4.016, -14.947], [2.013, 4.016, -14.947], [2.013, 8.029, -14.947], [6.027, 8.029, -14.947], [8.033, 2.009, -14.924], [4.02, 6.022, -14.924], [4.02, 2.009, -14.924], [8.033, 6.022, -14.924], [6.026, 4.015, -12.207], [2.012, 4.015, -12.207], [6.026, 8.028, -12.207], [2.012, 8.028, -12.207], [4.019, 2.008, -11.854], [8.032, 6.021, -11.854], [8.032, 2.008, -11.854], [4.019, 6.021, -11.854], [2.01, 6.023, -10.028], [6.023, 2.01, -10.028], [6.023, 6.023, -10.028], [2.01, 2.01, -10.028], [6.021, 8.03, -8.554], [6.021, 4.017, -8.554], [2.008, 8.03, -8.554], [2.008, 4.017, -8.554], [8.028, 4.016, -7.115], [4.015, 8.029, -7.115], [4.015, 4.016, -7.115], [8.028, 8.029, -7.115], [4.013, 6.022, -5.689], [4.013, 2.009, -5.689], [0.0, 6.022, -5.689], [0.0, 2.009, -5.689], [6.02, 2.007, -4.257], [6.02, 6.02, -4.257], [2.007, 2.007, -4.257], [2.007, 6.02, -4.257], [6.02, 4.013, -2.838], [6.02, 8.027, -2.838], [2.007, 4.013, -2.838], [2.007, 8.027, -2.838], [0.0, 0.0, -1.419], [0.0, 4.013, -1.419], [4.013, 0.0, -1.419], [4.013, 4.013, -1.419], [0.0, 2.007, 0.0], [0.0, 6.02, 0.0], [4.013, 2.007, 0.0], [4.013, 6.02, 0.0], [2.007, 6.02, 1.419], [2.007, 2.007, 1.419], [6.02, 6.02, 1.419], [6.02, 2.007, 1.419], [2.007, 8.027, 2.838], [2.007, 4.013, 2.838], [6.02, 8.027, 2.838], [6.02, 4.013, 2.838], [4.013, 4.013, 4.257], [4.013, 0.0, 4.257], [8.027, 4.013, 4.257], [8.027, 0.0, 4.257], [4.01, 6.02, 5.69], [4.01, 2.007, 5.69], [8.023, 6.02, 5.69], [8.023, 2.007, 5.69], [6.016, 6.019, 7.118], [2.003, 6.019, 7.118], [2.003, 2.005, 7.118], [6.016, 2.005, 7.118], [6.012, 4.012, 8.558], [1.999, 4.012, 8.558], [1.999, 8.025, 8.558], [6.012, 8.025, 8.558], [4.004, 4.008, 10.034], [8.018, 8.021, 10.034], [4.004, 8.021, 10.034], [8.018, 4.008, 10.034], [3.999, 1.996, 11.862], [3.999, 6.01, 11.862], [8.013, 6.01, 11.862], [8.013, 1.996, 11.862], [6.006, 8.016, 12.215], [1.992, 8.016, 12.215], [1.993, 4.003, 12.215], [6.006, 4.003, 12.215], [8.013, 6.007, 14.934], [4.0, 1.994, 14.934], [4.0, 6.007, 14.934], [8.013, 1.994, 14.934], [1.993, 8.014, 14.957], [6.006, 8.014, 14.957], [1.993, 4.0, 14.957], [6.006, 4.0, 14.957], [1.993, 4.0, 17.81], [1.993, 8.014, 17.81], [6.006, 4.0, 17.81], [6.006, 8.014, 17.81], [8.013, 6.007, 17.81], [8.013, 1.994, 17.81], [4.0, 6.007, 17.81], [4.0, 1.994, 17.81]]}}], "notes_on_the_results": {"notes": ["at electron barriers under 0.28 eV the Fermi level is inside r²SCAN's own conduction band, whose electrons may hold the barrier up", "the search could add or remove atoms at the chemical potentials given, as if from a reservoir, and the interface energy includes what that gained; had the two crystals been their only source, with pure elements left over, the same cells would give 2.37 J/m², or less if those elements reacted in turn"]}, "run_times": ["structure search with the learned potential PET-MAD, 2 runs (100 to 137 atoms): 381 to 618 s each on 16 vCPUs (AMD EPYC).", "r²SCAN relaxation in our DFT code (100 atoms): 139 s on 16 vCPUs (AMD EPYC).", "r²SCAN single point in our DFT code (100 atoms): 594 s on 16 vCPUs (Intel Xeon)."]}